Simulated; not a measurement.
{"material": "AlN with La on 8.33% of the cation sites, as a (0001) film at 0% biaxial strain", "series": ["AlN with 4 X on cation sites, in a cell of 48 formula units, as a film at 0% strain: the element X changes", "Wurtzites with 4 La on cation sites, in a cell of 48 formula units, as a film at 0% strain: the host changes", "AlN with n La on cation sites, in a cell of 48 formula units, as a film at 0% strain: the number n changes", "AlN with 4 La on cation sites, in a cell of 48 formula units, as a film: the strain changes"], "method": "Plane-wave PAW DFT in our DFT code, with static nuclei, in a neutral periodic cell of 48 formula units, Al44La4N48. Structures were searched with the learned potential PET-MAD, which also proposed the steps, and relaxed on r²SCAN+rVV10's forces at the k-point (¼, ¼, ¼). Values in r²SCAN, PBEsol and LDA are each relaxed again in that functional, on its own lattice, and HSE06's are single points on the r²SCAN+rVV10 structures. Energies, gaps and charges are taken on four k-points that include Γ, after a search for lower electronic states, which also tries spin in the main method, and in the others if the gap is narrow. A gap is between the last filled and the first empty level there, a defect's included. The smooth cutoff is centred at 570 eV, or 510 eV in HSE06. The film is a bulk cell with no surfaces, whose plane is held at this strain from the same composition's stress-free wurtzite phase (positive is tensile). Its height is free. The cations are in one fixed quasi-random arrangement. Coordinations are Hoppe's effective ones, with their weighted bond lengths. The layered structure is the wurtzite's own cell, relaxed with each column's mean buckling held at zero, so it needn't be a minimum. Two cells' levels are lined up by the mean electrostatic potential at their N atoms. There is no vibrational, surface or interface energy.", "known_errors": ["The checks against measurements give mean differences, for r²SCAN+rVV10 unless another method is named. Our marks were set beforehand. A value's is in brackets, and changes between compositions or stresses have to be within 50% of their size, with 80% going the right way.", "The lattice constant a, against AlScN and GaScN films: 0.8% off on 13 values (mark 1%); the changes are 31% off; 9 of 9 go the right way. This met our marks.", "The ratio c/a, against AlScN, AlBN, GaScN and ZnMgO films: 0.9% off on 20 values (mark 1.5%); the changes are 33% off; 12 of 12 go the right way. This met our marks.", "The HSE06 gap, against AlScN, AlBN, AlYN and ZnMgO films: 12% off on 13 values (mark 10%); the changes are 39% off; 7 of 8 go the right way. This missed our marks.", "The dopant's share past which rock salt is lower than wurtzite, against where it first appears in films: 33% off on 4 values (mark 25%). This missed our marks. It's 49% against 35 to 40% in AlScN, 37% against 58% in ZnMgO, and 19% against 30% in AlCrN.", "Other dopants weren't checked, nor the effects of vacancies or strain.", "VASP's r²SCAN+rVV10 differs by 1% on 7 energies (of 339 meV per formula unit on average).", "In undoped crystals, on 33 energies (of 350 meV per formula unit on average), the differences from the RPA are 3% for r²SCAN+rVV10, 5% for r²SCAN, 9% for PBEsol, 6% for LDA and 4% for HSE06.", "A doped cell's stress-free phases are searched twice, the second time harder. So a lower form may remain.", "Another quasi-random arrangement of the dopants changed 36 energies between phases by 5% on average, and 27 meV per formula unit at most."], "energy_over_the_wurtzite_phase_meV_per_formula_unit": {"layered hexagonal (held flat)": {"r²SCAN+rVV10": 445.9, "r²SCAN": 444.3, "PBEsol": 408.4, "LDA": 421.2, "HSE06": 439.6, "methods_agree_on_the_sign": "yes"}}, "lowest_of_these": {"r²SCAN+rVV10": "wurtzite", "r²SCAN": "wurtzite", "PBEsol": "wurtzite", "LDA": "wurtzite", "HSE06": "wurtzite"}, "changes": {"from": "AlN with La on 8.33% of the cation sites, stress-free", "the layered hexagonal (held flat) phase's energy over the wurtzite phase's, in meV per formula unit": {"r²SCAN+rVV10": 171.4, "r²SCAN": 161.9, "PBEsol": 180.9, "LDA": 191.4, "HSE06": 171.0, "methods_agree_on_the_sign": "yes"}, "the wurtzite phase's gap, in eV": {"r²SCAN+rVV10": 0.0, "r²SCAN": 0.0, "PBEsol": 0.0, "LDA": 0.0, "HSE06": 0.0, "methods_agree_on_the_sign": "too close to tell"}, "the wurtzite phase's last filled and first empty levels, in eV": {"HSE06": [0.0, 0.0]}}, "phases": {"wurtzite": {"search": "PET-MAD relaxed 17 starts, of which 17 kept this phase, and r²SCAN+rVV10 refined 1.", "r²SCAN+rVV10": {"a_A": 3.179, "c_A": 5.074, "c_over_a": 1.596, "mean_u": 0.3828, "least_and_most_buckling_of_a_column_A": [0.36, 0.69], "volume_per_cation_site_A3": 22.21, "by_element": {"Al": {"coordination": 4.0, "bond_A": 1.904, "bader_charge_e": 2.49}, "La": {"coordination": 4.1, "bond_A": 2.314, "bader_charge_e": 1.81}, "N": {"coordination": 3.7, "bond_A": 1.908, "bader_charge_e": -2.44}}, "mean_stress_in_the_plane_GPa": 0.0}, "r²SCAN": {"a_A": 3.184, "c_A": 5.082}, "PBEsol": {"a_A": 3.187, "c_A": 5.077}, "LDA": {"a_A": 3.162, "c_A": 5.038}, "gap_eV": {"r²SCAN+rVV10": 3.4, "r²SCAN": 3.42, "PBEsol": 2.77, "LDA": 2.91, "HSE06": 4.23}}, "layered hexagonal (held flat)": {"r²SCAN+rVV10": {"a_A": 3.179, "c_A": 4.756, "c_over_a": 1.496, "mean_u": 0.5, "least_and_most_buckling_of_a_column_A": [0.0, 0.0], "volume_per_cation_site_A3": 20.82, "by_element": {"Al": {"coordination": 3.5, "bond_A": 1.832, "bader_charge_e": 2.51}, "La": {"coordination": 3.9, "bond_A": 2.256, "bader_charge_e": 1.77}, "N": {"coordination": 3.2, "bond_A": 1.831, "bader_charge_e": -2.45}}, "mean_stress_in_the_plane_GPa": -24.0}, "r²SCAN": {"a_A": 3.184, "c_A": 4.81}, "PBEsol": {"a_A": 3.187, "c_A": 4.684}, "LDA": {"a_A": 3.162, "c_A": 4.633}, "gap_eV": {"r²SCAN+rVV10": 3.01, "r²SCAN": 3.09, "PBEsol": 2.46, "LDA": 2.47, "HSE06": 3.72}, "last_filled_and_first_empty_levels'_shifts_from_the_wurtzite_phase_eV": {"HSE06": [0.65, 0.13]}}}, "r²SCAN+rVV10_structure_of_the_wurtzite_phase": {"cell_A": [[9.538, 0.0, 0.0], [0.0, 11.014, 0.0], [0.0, 0.0, 10.149]], "fractional_positions": {"Al": "0.9976 0.0036 0.0002; 0.1635 0.2514 0.9988; 0.0022 0.1676 0.2495; 0.1548 0.4153 0.2441; 0.9921 0.9983 0.4990; 0.1568 0.2534 0.4971; 0.9992 0.1670 0.7481; 0.1576 0.4193 0.7591; 0.9964 0.5016 0.0003; 0.1624 0.7501 0.0026; 0.0038 0.6689 0.2488; 0.1575 0.9168 0.2424; 0.9908 0.4975 0.5006; 0.1563 0.7559 0.4984; 0.0023 0.6647 0.7502; 0.1586 0.9151 0.7613; 0.3314 0.0008 0.9989; 0.5012 0.2450 0.0113; 0.3282 0.1754 0.2439; 0.5113 0.4052 0.2407; 0.5108 0.2427 0.4867; 0.3291 0.1577 0.7569; 0.3282 0.5046 0.0134; 0.4945 0.7538 0.9924; 0.3262 0.6839 0.2469; 0.5014 0.9225 0.2388; 0.5072 0.7554 0.5122; 0.3230 0.6749 0.7580; 0.5015 0.9166 0.7613; 0.6701 0.0015 0.9982; 0.8338 0.2494 0.9984; 0.6734 0.1614 0.2484; 0.8384 0.4086 0.2512; 0.6783 0.9932 0.4963; 0.8337 0.2472 0.4979; 0.6677 0.1539 0.7438; 0.8406 0.4145 0.7514; 0.6719 0.4967 0.0049; 0.8407 0.7549 0.9931; 0.8426 0.9223 0.2474; 0.6832 0.4957 0.5078; 0.8381 0.7502 0.5123; 0.6732 0.6697 0.7477; 0.8370 0.9174 0.7508", "La": "0.3369 0.0006 0.4958; 0.4976 0.4030 0.7563; 0.3324 0.5006 0.4825; 0.6648 0.6747 0.2539", "N": "0.0005 0.0081 0.1863; 0.1625 0.2525 0.1841; 0.9982 0.1620 0.4407; 0.1296 0.4055 0.4262; 0.0005 0.0020 0.6901; 0.1682 0.2513 0.6914; 0.9996 0.1679 0.9366; 0.1636 0.4178 0.9486; 0.9947 0.5035 0.1874; 0.1617 0.7513 0.1877; 0.9966 0.6623 0.4415; 0.1344 0.9089 0.4263; 0.9992 0.4987 0.6906; 0.1609 0.7558 0.6899; 0.0016 0.6650 0.9372; 0.1611 0.9164 0.9496; 0.3286 0.0061 0.1972; 0.5042 0.2388 0.1941; 0.3293 0.2040 0.4253; 0.5398 0.4029 0.4338; 0.3274 0.9917 0.7272; 0.4957 0.2062 0.6693; 0.3335 0.1711 0.9450; 0.4954 0.4162 0.9826; 0.3316 0.5048 0.2089; 0.4710 0.7684 0.1712; 0.3348 0.7086 0.4334; 0.5366 0.9017 0.4221; 0.3051 0.5155 0.7107; 0.4964 0.7516 0.7018; 0.3281 0.6690 0.9450; 0.5033 0.9214 0.9456; 0.6730 0.9991 0.1849; 0.8374 0.2454 0.1886; 0.6751 0.1564 0.4360; 0.8359 0.4116 0.4400; 0.6693 0.9899 0.6881; 0.8303 0.2477 0.6887; 0.6651 0.1685 0.9359; 0.8346 0.4141 0.9389; 0.6767 0.4759 0.1851; 0.8635 0.7671 0.1764; 0.6696 0.6639 0.4830; 0.8365 0.9105 0.4389; 0.6923 0.5075 0.6926; 0.8410 0.7537 0.6991; 0.6676 0.6670 0.9466; 0.8345 0.9211 0.9369"}}, "run_times": ["one phase's search with PET-MAD, and its r²SCAN+rVV10 relaxations in our DFT code (96 atoms): 164 s on 4 vCPUs (AMD EPYC).", "one phase's search with PET-MAD, and its r²SCAN+rVV10 relaxations in our DFT code (96 atoms): 126 s on 8 vCPUs (AMD EPYC).", "one phase's r²SCAN+rVV10 relaxations in our DFT code as a clamped film, with starts and steps from PET-MAD (96 atoms): 282 s on 8 vCPUs (Intel Xeon).", "one route's r²SCAN+rVV10 relaxations and elastic bands in our DFT code, with starts and steps from PET-MAD (96 atoms): 1,203 s on 8 vCPUs (Intel Xeon).", "r²SCAN+rVV10 single points in our DFT code, with a search for lower electronic states and Bader charges (96 atoms): 256 s on 8 vCPUs (Intel Xeon).", "the phases, bands and saddle relaxed again in r²SCAN, in our DFT code, with steps from PET-MAD (96 atoms): 933 s on 8 vCPUs (Intel Xeon).", "r²SCAN single points in our DFT code, with a search for lower electronic states (96 atoms): 199 s on 8 vCPUs (Intel Xeon).", "the phases, bands and saddle relaxed again in PBEsol, in our DFT code, with steps from PET-MAD (96 atoms): 747 s on 8 vCPUs (Intel Xeon).", "PBEsol single points in our DFT code, with a search for lower electronic states (96 atoms): 61 s on 8 vCPUs (Intel Xeon).", "the phases, bands and saddle relaxed again in LDA, in our DFT code, with steps from PET-MAD (96 atoms): 686 s on 8 vCPUs (Intel Xeon).", "LDA single points in our DFT code, with a search for lower electronic states (96 atoms): 56 s on 8 vCPUs (Intel Xeon).", "HSE06 single points in our DFT code, with a search for lower electronic states (96 atoms): 553 s on 16 vCPUs (AMD EPYC)."]}